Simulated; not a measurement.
{"formula": "CaMoO4", "space_group": "I4_1/a", "property": "a calculation that gave no result", "of": "the optical frequencies, with the atoms that move in each", "method": {"name": "lattice dynamics at Γ, starting from the crystal as relaxed in SCAN", "program": "VASP 6.6.1", "in_general": "The harmonic frequencies at the zone centre of the primitive cell are calculated in the ground state's own method and magnetic order, for a metal or an insulator. They leave out the longitudinal shift, anharmonicity and the rest of the zone, so they can't show that a crystal is stable. Against 15 or more crystals' measurements, r²SCAN's and HSE06's highest frequency was typically 2 or 3% off, more if soft. Our DFT code gives the force constants, or VASP the forces on displaced atoms, from which our own scripts take them. The scripts impose the crystal's symmetry and the acoustic sum rule, and find the modes."}, "notes": ["Its times may leave out other runs that it had begun."], "structure": {"origin_choice": 2, "cell": {"a": 5.211, "c": 11.336}, "sites": [["Ca", "4a", 0, 0.25, 0.125], ["Mo", "4b", 0, 0.25, 0.625], ["O", "16f", 0.1513, 0.0074, 0.7101]], "relaxed_in": "SCAN", "starting_structure": "a measured one from the Crystallography Open Database"}, "notes_on_the_results": {"notes": ["VASP's forces in the displaced cells contradict one another, since two force constants that have to be equal differ by 1.4 eV/Å²."]}, "run_times": {"this_calculation": ["VASP, SCAN forces in one displaced cell for Γ phonons, 10 runs (12 atoms, 75 k-points): 81 s to 3.4 min each on 16 vCPUs, summing to 26 min."]}}